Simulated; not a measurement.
{"formula": "PtP2S6", "space_group": "C2", "property": "point defect", "of": {"defect": "S vacancy", "site": ["S", "4c", 0.2378, 0.8411, 0.2447]}, "method": {"name": "DD-RSH-CAM supercell at one k-point, with the atoms held where r²SCAN+rVV10 left them after a search in PBEsol, and corrected for its size", "program": "VASP 6.6.1, with our DFT code for the band gap and the permittivities, and pydefect 0.10.1 for the correction", "known_error": "Seven anion vacancies' levels were 0.2 eV from measured ones on average."}, "notes": ["Charges from +4 to −2 were calculated, in a supercell of 54 atoms whose images lie 10.0 Å apart. There, at one mean-value k-point, away from Γ, VASP relaxed 22 defect structures with PBEsol, and then, with r²SCAN+rVV10, the best at each charge that the defect held. A relaxation stops, often at its first step in the second functional, once it is predicted to gain under 4 meV more in the first or 8 meV in the second, and that gain is counted. One that runs out of steps may have up to 50 meV left. The size correction (after Kumagai and Oba) uses a static permittivity of 5.3 to 11.5 by axis. Of three sites it is on the one that is lowest at a charge of +2, by 0.04 and 0.05 eV in PBEsol. Its other charges were started only there, and on another site its levels may differ.", "The remaining notes are on the crystal's structure and ground state.", "The gap in r²SCAN+rVV10 is typically 20 to 30% too narrow, by our tests."], "caution": "Some of these results are doubtful; see the notes after them.", "values": {"host_band_gap_eV": 2.09, "stable_charges": [1, 0, -1], "further_charges_may_be_stable": true, "transition_levels": [{"charges": "+1/0", "above_valence_band_eV": 0.34, "below_conduction_band_eV": 1.75}, {"charges": "0/-1", "above_valence_band_eV": 1.14, "below_conduction_band_eV": 0.94}]}, "structure": {"cell": {"a": 5.784, "b": 10.016, "c": 6.705, "beta": 106.22}, "sites": [["Pt", "2a", 0, 0, 0], ["P", "4c", 0.0548, 0.6667, 0.1679], ["S", "4c", 0.2378, 0.8411, 0.2447], ["S", "4c", 0.2372, 0.1596, 0.2427], ["S", "4c", 0.2398, -0.0002, 0.7568]], "relaxed_in": "r²SCAN+rVV10", "starting_structure": "a calculated one from the Alexandria database"}, "ground_state": {"method": "r²SCAN+rVV10", "program": "our DFT code", "energy_above_hull_meV_per_atom": 8, "magnetic_order": "none"}, "notes_on_the_results": {"notes": ["VASP then ran DD-RSH-CAM on five of the defect's structures and on the perfect cell, with the atoms held. Those are the states that were stable in r²SCAN or might become so, and the hybrid hasn't tested any other charge. The valence-band top is the perfect cell's highest level, moved by r²SCAN's step from its k-point to the true top, and the gap of 2.1 eV is DD-RSH-CAM's by our DFT code. These values leave out spin–orbit coupling, which narrows the ground state's gap by 0.06 eV. DD-RSH-CAM's share of exact exchange falls from 100% at short range to 12% at long range, which is the inverse of the crystal's electronic permittivity, and is half way between at 0.4 Å. Where a band edge is made of d levels whose shell isn't full, DD-RSH-CAM's gap can be far too wide: by 1 to 3 eV in the monoxides from MnO to NiO (Liu et al., 2020, J. Phys.: Condens. Matter 32, 015502). In our tests it is 0.7 eV too wide in TiO₂, whose shell is empty, and in LiCoO₂, whose cobalt has no moment, it is 6.5 eV where HSE06 gives 4.2.", "A charge of −2 isn't counted, since its last carriers may belong to the host, and stay near the defect only in so small a cell. But it may be a real state of the defect.", "As the Fermi level rises through the gap, the defect's charge seems to go from +1 to 0, then −1, then −2. (+1/0) lies 0.34 eV above the valence-band top and 1.75 eV below the conduction-band bottom. (0/−1) lies 1.14 eV above the valence-band top and 0.94 eV below the conduction-band bottom. (−1/−2) isn't settled, and came out 1.89 eV above the valence-band top and 0.20 eV below the conduction-band bottom.", "Counting from the valence-band top, the study from r²SCAN+rVV10's energies, in HSE06's gap of 1.9 eV, has (+1/0) at 0.42 eV; (0/−1) at 1.20 eV. That puts (+1/0) 1.49 eV and (0/−1) 0.71 eV below HSE06's conduction-band bottom. Not all of that study's levels are settled.", "At a charge of +1, with one unpaired electron and 54% of the atoms' spin on one S, its nearest P (at first 2.03 Å away) moves about 0.2 Å inwards, and its nearest Pt (at first 2.42 Å away) moves about 0.25 Å outwards. At a charge of 0, its nearest P (at first 2.03 Å away) moves about 0.2 Å inwards, and its nearest Pt (at first 2.42 Å away) moves about 0.2 Å outwards. At a charge of −1, with one unpaired electron and 77% of the atoms' spin on one Pt and one S, its nearest P (at first 2.03 Å away) moves about 0.2 Å inwards, and its nearest Pt (at first 2.42 Å away) moves about 0.15 Å outwards. At a charge of −2, its nearest P (at first 2.03 Å away) moves about 0.2 Å inwards, and its nearest Pt (at first 2.42 Å away) moves by under 0.05 Å on average.", "This method has missed carriers that trap themselves on low-spin Co in its oxides, so it may miss one on Pt here, and a level near a band edge may in truth be deeper. That near the conduction-band bottom, and at so high a charge, (−1/−2) may not lie in the gap at all, given the error of the correction for the cell's size.", "The study in r²SCAN has these doubts, which the hybrid hasn't tested. A separate search, for the crystal's doping limits, found this defect lower, with a formation energy at the valence-band top of 8.06 eV at a charge of −4, though perhaps on another site. So a stable charge or a level may be missing or wrong here."]}, "run_times": {"this_property": ["Our DFT code, r²SCAN DFPT permittivity and Born charges with their ground state (9 atoms, 108 k-points, further k-points of its own for the field's response): 27 s on 16 vCPUs (AMD EPYC).", "Our DFT code, RPA@r²SCAN dielectric matrix at one q-point with its ground state (9 atoms, 3 k-points, 778 empty bands, 150 eV screening cutoff): 15 s on 16 vCPUs (Intel Xeon).", "Our DFT code, DD-RSH-CAM single point (9 atoms, 100 k-points): 99 s on 16 vCPUs (Intel Xeon).", "Our DFT code, DD-RSH-CAM's screened stand-in single point with band energies (9 atoms, 100 k-points, bands at 8 k-points): 3.1 min on 16 vCPUs (Intel Xeon).", "Our DFT code, r²SCAN single point, 2 runs (9 atoms): 7 s (48 k-points) and 19 s (192 k-points) on 4 vCPUs (AMD EPYC).", "Our DFT code, r²SCAN single point with band energies, 3 runs (9 atoms, 48 k-points): from 9 s (bands at 10 k-points) to 23 s (bands at 120 k-points) on 4 vCPUs (AMD EPYC), summing to 44 s.", "Our DFT code, HSE06 single point with band energies (9 atoms, 100 k-points, bands at 8 k-points): 1.9 min on 16 vCPUs (Intel Xeon).", "Our DFT code, r²SCAN single point with band energies (9 atoms, 100 k-points, bands at 4 k-points): 11 s on 4 vCPUs (Intel Xeon).", "Our DFT code, r²SCAN DFPT Γ-point phonons, permittivity and Born charges with their ground state (9 atoms, 108 k-points, further k-points of its own for the field's response): 54 s on 16 vCPUs (Intel Xeon).", "pydefect, finite-size charge corrections, 26 runs: 1 to 4 s each on 4 vCPUs, summing to 58 s.", "Its runs, timed or not, include those on the perfect crystal, and the semilocal search for the defect's structures."]}}